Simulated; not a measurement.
{"formula": "Zr3VRu4", "space_group": "P4/mmm", "property": "magnetic ordering temperature, exchange couplings and magnons", "method": {"name": "r²SCAN linear response, with a classical Monte Carlo", "program": "The DFT code and UppASD 6.0.2"}, "notes": ["The spins are turned slightly, with all the electrons free to relax, and the energy is mapped on E = −Σ J e·e over pairs of unit vectors, so a positive J favours parallel spins.", "The Curie–Weiss temperature is much rougher than an ordering temperature, and can have the wrong sign where couplings compete.", "A coupling's neighbours are the number of such pairs that an atom of its first site has, on average.", "The remaining notes are on the crystal's structure and ground state.", "r²SCAN can give a metal moments that are too large, or that the real one lacks, and can choose the wrong order."], "caution": "Some of these results are doubtful; see the notes after them.", "values": {"neel_temperature_K": 112, "mean_field_temperature_K": 177, "curie_weiss_temperature_K": -65, "model_keeps_the_order": true, "magnon_bandwidth_meV": 97, "fastest_magnon_speed_km_per_s": 40, "mean_spins_with_what_they_induce_μB": {"V": 1.16}, "chief_couplings": [{"pair": "V–V", "distance_Å": 3.21, "neighbours": 2, "spins": "opposed", "J_meV": 3.4}, {"pair": "V–V", "distance_Å": 3.21, "neighbours": 2, "spins": "parallel", "J_meV": 2.5}, {"pair": "V–V", "distance_Å": 4.54, "neighbours": 4, "spins": "opposed", "J_meV": -9.1}, {"pair": "V–V", "distance_Å": 6.43, "neighbours": 2, "spins": "parallel", "J_meV": 1.3}, {"pair": "V–V", "distance_Å": 6.43, "neighbours": 2, "spins": "parallel", "J_meV": 1.0}, {"pair": "V–V", "distance_Å": 7.19, "neighbours": 4, "spins": "parallel", "J_meV": -0.48}, {"pair": "V–V", "distance_Å": 7.19, "neighbours": 4, "spins": "opposed", "J_meV": -0.29}, {"pair": "V–V", "distance_Å": 9.09, "neighbours": 4, "spins": "parallel", "J_meV": 1.1}, {"pair": "V–V", "distance_Å": 13.48, "neighbours": 8, "spins": "parallel", "J_meV": 0.12}]}, "structure": {"cell": {"a": 3.214, "c": 12.686}, "sites": [["Zr", "1a", 0, 0, 0], ["Zr", "2g", 0, 0, 0.2602], ["V", "1b", 0, 0, 0.5], ["Ru", "2h", 0.5, 0.5, 0.1291], ["Ru", "2h", 0.5, 0.5, 0.3884]], "relaxed_in": "r²SCAN", "starting_structure": "a calculated one from the Alexandria database"}, "ground_state": {"method": "r²SCAN", "program": "dft", "energy_above_hull_meV_per_atom": 63, "magnetic_order": "antiferromagnetic"}, "notes_on_the_results": {"notes": ["In this calculation it is a metal.", "All of one atom's couplings add up to: V +43.8 meV. In such a sum each counts as positive where it favours this order. The model fades them out between 12 and 24 Å, and each sum is of the faded ones, though the chief couplings are given whole. Pairs that the crystal's symmetry relates have different couplings in this order, which no Heisenberg model on a rigid lattice would give. The couplings are therefore averaged, and then add up to: V +45.8 meV. In the model, parallel spins lie 31 meV per spin above this order, with the structure held.", "In the model this order is stable against every small turn, so no spiral, canting or other order lies lower. That is for the averaged couplings. With those that were calculated, a small turn lowers this order's energy. But the DFT code, with all the couplings that its k-mesh gives and none faded out, warned that the order is unstable. So it is doubtful that the order holds, though the model keeps it.", "In one direction its order has next to no stiffness, since its layers or chains are hardly coupled or since couplings cancel, and a lone layer or chain of such spins never quite orders. So the Monte Carlo's figure is only an estimate: the temperature at which the order spreads across the finite sample that was simulated, or across one of its layers. Whether and where the real crystal orders would depend on its anisotropy and on quantum fluctuations, which are left out.", "The magnons are from linear spin-wave theory without anisotropy. The long waves' speed in the slowest direction couldn't be settled. The higher magnons would be broadened by the electrons' spin flips. The model holds these small moments at a fixed size, so its magnons may be far off.", "The response is on a k-mesh of 364 points, with a smearing of 0.1 eV.", "Moments this small change their size as they turn, which the model leaves out, so the temperatures may be wrong by a factor of two or more.", "A metal's distant couplings converge slowly. In our test on 142 metals of up to 16 atoms, by the force theorem, a k-mesh 1.5 times as fine, with the couplings faded out by 36 Å, changed the mean-field temperature by a median 1%. It changed those stiffnesses and magnon speeds that we would give as values by a median 3%, and one in ten by over 14%, and it reversed the order's stability against small turns in 9 of the metals."]}, "run_times": {"this_property": ["r²SCAN single point (16 atoms, 80 k-points, spin-polarised, light settings): 35 s on 4 vCPUs (Intel Xeon).", "r²SCAN single point with exchange couplings (16 atoms, 364 k-points, spin-polarised): 13 min on 16 vCPUs (Intel Xeon).", "UppASD, classical Heisenberg Monte Carlo temperature scan with the model's ground state and spin waves (2 spins and 434 couplings per cell, supercells of some thousands of spins): 4.5 min on 2 vCPUs (AMD EPYC).", "Together these used 3.8 vCPU-hours."]}}